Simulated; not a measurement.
{"formula": "MgSiO3", "space_group": "Pbca", "property": "point defect", "of": {"defect": "Li on Mg's site", "site": ["Mg", "8c", 0.143, 0.1232, 0.5128]}, "method": {"name": "r²SCAN supercell at one k-point, searched from several starting structures in PBEsol, corrected for its size, and set against HSE06's band edges", "program": "VASP 6.6.1, with our DFT code for the band edges and the permittivity, and pydefect 0.10.1 for the correction", "known_error": "Twenty-four acceptors' levels were 0.26 eV from measured ones on average, and mostly too deep, and localised holes were up to 0.8 eV too deep; formation energies were 0.5 eV off for Schottky and Frenkel pairs, nearly all in halides, and a like calculation of neutral oxygen vacancies was 0.8 eV off."}, "notes": ["The remaining notes are on the crystal's structure and ground state.", "The gap in r²SCAN is typically 20 to 30% too narrow, by our tests."], "caution": "Some of these results are doubtful; see the notes after them.", "values": {"host_band_gap_eV": 6.76, "stable_charges": [0, -1], "further_charges_may_be_stable": true, "transition_levels": [{"charges": "0/-1", "above_valence_band_eV": 2.06, "below_conduction_band_eV": 4.71, "kind": "hole localised at the defect"}], "formation_energy_with_fermi_level_at_valence_band_top_eV": {"0": 1.23, "-1": 3.28}, "formation_energy_with_fermi_level_in_mid_gap_eV": -0.1, "growth_for_these_energies": {"favours_the_defect": "most", "chemical_potentials_from_elements_at_0_K_eV": {"Li": -3.07, "Mg": -5.11}, "in_equilibrium_with": ["O₂ gas at 1000 K and 1 bar", "solid Li₂Si₂O₅ from the Materials Project"]}, "unpaired_electrons": {"0": 1, "-1": 0}, "capture_of_a_carrier": {"charge_before": 0, "captures": "electron", "zero_phonon_line_eV": 4.71, "relaxation_energy_eV": 1.5, "mean_phonon_energy_meV": 86, "huang_rhys_factor": 17.4, "classical_barrier_to_nonradiative_capture_eV": 1.73, "emission_peak_if_radiative_eV": 3.21, "emission_width_at_300_K_eV": 0.88}}, "structure": {"cell": {"a": 5.174, "b": 18.238, "c": 8.811}, "sites": [["Mg", "8c", 0.1359, 0.1241, 0.1543], ["Mg", "8c", 0.143, 0.1232, 0.5128], ["Si", "8c", 0.0497, 0.7284, 0.6582], ["Si", "8c", 0.2004, 0.0265, 0.8373], ["O", "8c", 0.0327, 0.6833, 0.1596], ["O", "8c", 0.0412, 0.6889, 0.4973], ["O", "8c", 0.1062, 0.5525, 0.6939], ["O", "8c", 0.1674, 0.1969, 0.7213], ["O", "8c", 0.1882, 0.5674, 0.9827], ["O", "8c", 0.1987, 0.5623, 0.3402]], "relaxed_in": "r²SCAN", "starting_structure": "a measured one from the Crystallography Open Database"}, "ground_state": {"method": "r²SCAN", "program": "our DFT code", "energy_above_hull_meV_per_atom": 0, "magnetic_order": "none"}, "notes_on_the_results": {"notes": ["Charges from +1 to −1 were calculated, in a supercell of 160 atoms whose images lie 10.2 Å apart. There, at one mean-value k-point, away from Γ, VASP relaxed seven defect structures with PBEsol, and then, with r²SCAN, the best at each charge that the defect held. A relaxation stops, often at its first step in the second functional, once it is predicted to gain under 4 meV more in the first or 8 meV in the second, and that gain is counted. One that runs out of steps may have up to 50 meV left. The size correction (after Kumagai and Oba) uses a static permittivity of 6.5 to 7.3 by axis. Of two sites it is on the one that is lowest at a charge of −1, by 0.45 eV in PBEsol. Its other charges were started only there, and on another site its levels may differ.", "Aligned by the mean electrostatic potential, HSE06's valence-band top lies 0.87 eV below r²SCAN's, and its conduction-band bottom 0.22 eV above r²SCAN's, whose gap is 5.67 eV with the supercell's settings. Unless it is said below, a deep level stays put while those edges move, so its depth changes by that edge's shift.", "At the level (0/−1) the hole is localised on a single O (one with 1 Li, 1 Mg and 1 Si neighbours). Its energy is taken from the orbital that it empties, in the distorted cell with that orbital filled, since r²SCAN would spread it out, and moves with the valence-band top from r²SCAN to HSE06. It isn't known whether the defect can turn positive, since no starting structure put a second hole into the first one's distortion.", "At a charge of −1, it has 6 O at 2.02 to 2.61 Å, where Mg had 6 O at 1.99 to 2.43 Å. At a charge of 0 the defect has the localised hole. 83% of its orbital is on one O. The O's bond to Si, of 1.58 Å, lengthens by 0.10 Å, its bond to Mg, of 1.96 Å, lengthens by 0.14 Å, and its bond to Li, of 2.10 Å, lengthens by 0.15 Å.", "At a charge of 0 the defect can capture an electron from the conduction-band bottom, which frees 4.71 eV. The atoms then move, by 1.9 amu^½ Å in mass-weighted distance, and give 1.50 eV to phonons, so the emission peaks at 3.21 eV. Of that relaxation, 0.31 eV is the correction for the cell's size, mostly for the ions' polarisation beyond it. The motion and its forces are only those within the cell. By the forces that set off that motion, the phonons' mean energy is 86 meV, and so the Huang–Rhys factor is 17. That makes the band 0.84 eV wide at half its height in the cold, and 0.88 eV at 300 K. The two states' parabolas cross 1.7 eV up, which is the classical barrier to capture without light. Any error in HSE06's gap passes into these energies. Stiff modes rule the phonons' mean energy, so the Huang–Rhys factor is a lower bound. The electron is taken from its band's edge, though by this method it first traps itself in this crystal, by 0.42 eV, which would lower the zero-phonon line by as much. In our tests in GaN, this method's emission peaks were 0.15 to 0.9 eV too low.", "By this method a hole also traps itself in the perfect crystal, by 1.08 eV, so no more than the rest of its depth binds it to the defect.", "O₂ is taken as no richer than at 1000 K and 1 bar, and all else is at 0 K. With the Fermi level less than 3.48 eV below the conduction-band bottom its energy is below zero, so it would form until it had pushed the Fermi level back.", "Only the nearest neighbours are listed, so longer bonds may be left out. HSE06 often makes so wide a gap too narrow, by a few tenths of an eV or, in the widest, by over 2 eV, so levels may lie further from one edge or both than is given, and one just inside the true gap may be missed. The edges' error also passes into the formation energies of charged states, and of those with a shallow or localised carrier.", "Another form of this crystal is 1 meV per atom lower, so this one may be unstable to a distortion that this supercell can't hold."]}, "run_times": {"this_property": ["Our DFT code, r²SCAN single point (80 atoms, 12 k-points): 13 s on 16 vCPUs (AMD EPYC).", "Our DFT code, HSE06 single point (80 atoms, 8 k-points): 2.8 min on 32 vCPUs (AMD EPYC).", "Our DFT code, r²SCAN single point with band energies (80 atoms, 24 k-points, bands at 4 k-points): 19 s on 16 vCPUs (AMD EPYC).", "Our DFT code, r²SCAN DFPT Γ-point phonons, permittivity and Born charges with their ground state (80 atoms, 12 k-points, further k-points of its own for the field's response): 6.1 min on 16 vCPUs (AMD EPYC).", "pydefect, finite-size charge corrections, 16 runs: 2 to 6 s each on 4 vCPUs (AMD EPYC), summing to 51 s.", "Its runs, timed or not, include those on the perfect crystal, and any on an element, but not those behind its hull of competing phases."]}}